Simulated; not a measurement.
{"formula": "Cd3O2S", "space_group": "Cc", "property": "lattice thermal conductivity", "of": {"temperature_K": 300}, "method": {"name": "the phonons' Boltzmann equation with three-phonon, four-phonon and isotope scattering, and wave-like tunnelling between branches, on forces from r²SCAN", "program": "The DFT code, phono3py 4.13 and FourPhonon 1.3, with our own scripts for the force constants", "known_error": "In our test of r²SCAN near 300 K on 44 crystals that are bonded in three dimensions, it lay typically 13% above single crystals' measured values and 50% above polycrystals', and one in ten was off by a factor of 2."}, "notes": ["The crystal is taken as perfectly ordered, and any mixing of its elements on one kind of site, as in a solid solution, would usually lower the conductivity, and greatly if their masses differ widely.", "The conductivity is a mean over directions, for the perfect lattice as it is at 0 K, whether or not that survives to this temperature.", "The force constants were fitted to the forces in 142 randomly displaced supercells, with Born charges found by perturbation theory with r²SCAN.", "The strongest bonds set the cubic forces' share, which says little of a loosely held atom.", "The carriers' medians are weighted by the heat that each mode carries, and that of the free path needn't be the product of the other two. These medians follow whichever modes still carry the heat, so more scattering can raise them.", "Branches are counted from the lowest at each wavevector.", "The phonons' mesh has 810 wavevectors, and a listed mode's share of the heat is that of all its equivalent wavevectors together. The modes nearest Γ also stand for the longer waves that the mesh misses, so their shares, and those of the lowest frequencies, depend on the mesh. The four-phonon rates are sampled at random, so the lifetime and share of a mode that is scattered mostly that way can be far off.", "Tunnelling between branches is in the conductivity, and is left out of the shares of the heat and of the medians.", "An element's sites are numbered in the order in which the structure lists them.", "Wavevectors q are in the reciprocal axes of the conventional cell.", "The remaining notes are on the crystal's structure and ground state.", "The gap of an oxide of Zn, Cd, In or tetravalent Sn in r²SCAN is often half the real one."], "structure": {"cell": {"a": 6.493, "b": 11.371, "c": 6.449, "beta": 108.76}, "sites": [["Cd", "4a", 0, 0.0804, 0], ["Cd", "4a", 0.0561, 0.2263, 0.5059], ["Cd", "4a", 0.0568, 0.3956, 0.0427], ["O", "4a", 0.4116, 0.2587, 0.6427], ["O", "4a", 0.4101, 0.4185, 0.1387], ["S", "4a", 0.4112, 0.0903, 0.1324]], "relaxed_in": "r²SCAN", "starting_structure": "a calculated one from the Alexandria database"}, "values": {"conductivity_W_per_m_K": 3.9, "conductivity_by_axis_W_per_m_K": {"a": 4.0, "b": 3.5, "c": 4.1}, "principal_conductivities_W_per_m_K": [3.5, 4.0, 4.1], "isotopically_pure_conductivity_W_per_m_K": 3.9, "conductivity_in_100_nm_grains_W_per_m_K": 2.7, "conductivity_by_axis_within_one_100_nm_grain_W_per_m_K": {"a": 2.8, "b": 2.4, "c": 2.9}, "frequency_below_which_heat_is_carried_in_100_nm_grains_cm-1": {"50%": 51, "90%": 123}, "percent_of_heat_by_the_lowest_three_branches_in_100_nm_grains": 46, "lattice_thermal_diffusivity_mm2_per_s": 2.0, "isochoric_heat_capacity_MJ_per_m3_K": 1.94, "heat_carriers": {"median_free_path_nm": 28, "median_speed_km_per_s": 1.9, "median_lifetime_ps": 16, "percent_of_heat_capacity_that_carries_half_the_heat": 1.4}, "frequency_below_which_heat_is_carried_cm-1": {"50%": 36, "90%": 109}, "percent_of_heat_by_frequency_cm-1": {"0 to 20": 16, "20 to 40": 40, "40 to 60": 13, "60 to 80": 10, "80 to 100": 8, "100 to 120": 5, "120 to 140": 3, "over 140": 5}, "percent_of_heat_by_branch": {"1": 17, "2": 26, "3": 18, "4": 4, "5": 4, "6": 2, "7 to 36": 29}, "modes_that_carry_the_most_heat": [{"branch": 3, "at": "q = (1/9, 0, 0)", "equivalent_wavevectors": 2, "frequency_cm-1": 29, "speed_km_per_s": 4.7, "lifetime_ps": 61, "percent_of_heat": 3.0}, {"branch": 3, "at": "q = (0, 0, 1/9)", "equivalent_wavevectors": 2, "frequency_cm-1": 29, "speed_km_per_s": 4.5, "lifetime_ps": 62, "percent_of_heat": 2.8}, {"branch": 3, "at": "q = (0, 1/5, 0)", "equivalent_wavevectors": 2, "frequency_cm-1": 26, "speed_km_per_s": 4.3, "lifetime_ps": 62, "percent_of_heat": 2.6}, {"branch": 3, "at": "q = (1/9, 1/5, 0)", "equivalent_wavevectors": 4, "frequency_cm-1": 36, "speed_km_per_s": 4.2, "lifetime_ps": 35, "percent_of_heat": 2.4}, {"branch": 2, "at": "q = (0, 1/5, 0)", "equivalent_wavevectors": 2, "frequency_cm-1": 15, "speed_km_per_s": 2.5, "lifetime_ps": 160, "percent_of_heat": 2.3}, {"branch": 2, "at": "q = (0, 1/5, 1/9)", "equivalent_wavevectors": 4, "frequency_cm-1": 19, "speed_km_per_s": 2.7, "lifetime_ps": 70, "percent_of_heat": 2.0}, {"branch": 2, "at": "q = (1/9, 1/5, 0)", "equivalent_wavevectors": 4, "frequency_cm-1": 17, "speed_km_per_s": 2.5, "lifetime_ps": 74, "percent_of_heat": 1.7}, {"branch": 3, "at": "q = (0, 1/5, 1/9)", "equivalent_wavevectors": 4, "frequency_cm-1": 35, "speed_km_per_s": 3.8, "lifetime_ps": 26, "percent_of_heat": 1.4}], "heat_capacity_weighted_anharmonic_linewidth_percent_of_frequency": 1.6, "cubic_forces_at_classical_thermal_displacements_percent_of_harmonic": 25, "four_phonon_percent_of_heat_carrying_phonons_scattering": 16, "tunnelling_percent_of_conductivity": 4}, "ground_state": {"method": "r²SCAN", "program": "dft", "energy_above_hull_meV_per_atom": 88, "magnetic_order": "none"}, "notes_on_the_results": {"notes": ["The direction of the lowest principal value lies along b.", "The conductivity would be 21% higher without four-phonon scattering, and 3% lower in the relaxation-time approximation.", "Our own correction for the longest sound waves, which phono3py's mesh samples poorly, gives 11% of the conductivity.", "The grains' walls are taken to scatter every phonon. The conductivity in grains includes 0.16 W/(m K) of tunnelling, which was calculated again with the walls' scattering added to the modes' widths. The values by axis within one grain include tunnelling.", "Tunnelling isn't calculated again for the mean values without four-phonon scattering and with one isotope of each element, but is held at 0.16 W/(m K).", "By the fitted force constants, the lowest optical mode at Γ is 40 cm⁻¹, moving the atoms mostly along a, with 86% of its kinetic energy on Cd (46% on Cd1 and 24% on Cd3) and 10% on S; and the lowest mode of the waves that double the cell, at q = (0, 0, 1/2), is 29 cm⁻¹, moving the atoms mostly along a, with 85% of its kinetic energy on Cd (35% on Cd3 and 27% on Cd1). Under 40 cm⁻¹ the fit can be off by tens of cm⁻¹, and can hide a weak instability. A mode can be low because its atoms are heavy, so these shares needn't show which atom is held most loosely.", "A separate calculation of its harmonic spectrum, by frozen waves, found no imaginary mode at its own wavevectors."]}, "run_times": {"this_property": ["Drawing of randomly displaced supercells: 1 s on 4 vCPUs (AMD EPYC).", "r²SCAN single point, 146 runs: from 17 s (36 atoms, 24 k-points) to 58 s (60 atoms, 36 k-points) on 16 vCPUs (AMD EPYC), summing to 72 min.", "r²SCAN DFPT permittivity and Born charges with their ground state (12 atoms, 192 k-points, further k-points of its own for the field's response): 2.9 min on 16 vCPUs (AMD EPYC).", "phono3py and FourPhonon, phonon Boltzmann transport with three-phonon scattering and randomly sampled four-phonon processes, after a fit of force constants to given forces (12 atoms, 810 three-phonon q-points): 7.7 min on 16 vCPUs (Intel Xeon).", "Together these used 22 vCPU-hours."]}}